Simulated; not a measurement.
{"material": "amorphous SiO₂/largely crystalline HfO₂ with an oxide layer of 75% Zr and 25% Pb", "family": "dipole layers between amorphous silica and largely crystalline hafnia", "design": {"dopant": "Zr", "codopant": "Pb", "share": 25}, "added_cations_1e14_per_cm2": {"Pb": 1.81, "Zr": 5.44}, "method": "Learned potentials made this structure. NEP89 quenched the two films, and PET-MAD relaxed them, and then, with every mass set to 25 u, melted the middle of the stack at 5000 K, held it at 3200 K for 4.5 ps, cooled it to 1400 K in 9 ps and then to 100 K, and relaxed it. r²SCAN at 500 eV (PAW, Γ point, dipole correction) then relaxed it for up to 12 steps, towards 0.12 eV/Å. Atoms tagged 0 stayed where the potentials put them, and those tagged 2 moved as one body. The undoped stacks' and crystalline oxides' values were calculated beforehand in the DFT code, with the same PAW files. A threshold shift is the vacuum step of a blank, which is the same stack with a layer of HfO₂, less this stack's.", "check_against_measurements": "This method missed its check: for six elements, differences between mean shifts were 0.32 V off, where 0.25 was allowed and predicting no change gives 0.44. That supports a large change's direction, and not its size. The other quantities are unchecked. No measured shift was compared for Pb. No measured shift was compared for Zr.", "limits": "There is no silicon channel, gate metal or fixed charge, and the layer was put at the interface by hand. The potentials have no explicit long-range electrostatics. PET-MAD's energies favour large dipoles more than r²SCAN's do, so it probably exaggerates differences between layers. The slab's free faces can set its gap. The melt's height is fixed by an assumed volume for each oxide, which the added thickness mostly repeats.", "note": "This is one small glass. Its step scatters from glass to glass by 0.6 to 1.2 V, depending on the layer, so only the mean of many is a prediction. A state's shares are as the DFT code divides it among the atoms, and another division would give other shares.", "zero_of_the_shifts": "The blank only adds HfO₂ to HfO₂, which should shift nothing, yet its vacuum step lies 0.26 ± 0.05 V from that of the stack with no layer, for an unknown cause. So the zero of these shifts is unsure by about that much, and those from the blank were mostly more negative than the measured ones. This layer's mean shift is negative from the blank and positive from the stack with no layer, so the calculation doesn't show which way it moves a threshold.", "threshold_shift_of_all_cells_V": {"mean": -0.246, "standard_error": 0.059, "cells": 128, "mean_from_the_stack_with_no_layer": 0.019}, "r2SCAN": {"vacuum_step_hafnia_less_silica_eV": 0.338, "slab_gap_eV": 3.477, "highest_filled_state_shares": {"O": 0.96, "Si": 0.0, "Hf": 0.04, "Zr": 0.0, "Pb": 0.0}, "lowest_empty_state_shares": {"O": 0.41, "Si": 0.01, "Hf": 0.15, "Zr": 0.26, "Pb": 0.18}, "threshold_shift_V": -2.244, "largest_force_left_eV_per_angstrom": 0.102, "dopants": {"Pb": {"effective_coordination_number": 2.96, "oxygen_bond_angstrom": 2.322, "share_of_its_oxygens_on_Si": 0.5, "share_of_its_oxygens_on_Hf": 0.33}, "Zr": {"effective_coordination_number": 5.48, "oxygen_bond_angstrom": 2.088, "share_of_its_oxygens_on_Si": 0.35, "share_of_its_oxygens_on_Hf": 0.65}}, "Si_O_Si_bridges": 41, "oxygens_on_one_Si": 13, "O_O_bonds": 0}, "structure_from_the_learned_potentials": {"cell_angstrom": [10.5, 10.5, 29.0], "elements": "O O O O O Si O Si O O O O Si O Si O Si O Si O O O O Si O Si Si Si O Si O O O Si O Si Si O Si Si O O Si O O Si O Si O O O O O O O Si Si O O O O Si O O O O O O Si O O Si O Hf O O O O Hf Hf O O Hf O O Hf O O Hf O Hf O O O O O Hf O Hf O O O O O O O Hf O O O Hf Hf Hf O O Hf O Hf Hf O O O Hf Hf Hf O O O O O O Hf Hf Hf O O Hf O O O O O O Hf O O O O Zr Zr O O O Zr Zr O Zr O Pb Zr Pb O O O O O", "tags": "0001011101010110011000000001011011100000001011011100110001011111101111011222212112112211212122221211222212212112211212122211112221121112111112121111111111111111111111", "positions_angstrom": [[1.98, 3.914, 7.786], [7.871, 2.614, 7.904], [5.545, 5.747, 6.408], [5.206, 8.395, 10.344], [4.013, 0.08, 5.828], [0.987, 1.16, 11.943], [3.566, 5.348, 10.127], [2.177, 5.529, 10.943], [9.98, 6.447, 5.026], [8.255, 4.536, 14.083], [4.756, 4.007, 8.175], [6.946, 2.291, 12.52], [0.583, 4.335, 8.515], [7.38, 9.545, 9.619], [4.538, 9.714, 11.043], [0.914, 9.46, 8.765], [7.845, 2.907, 6.289], [2.492, 5.043, 12.502], [2.023, 0.063, 9.374], [8.814, 4.104, 5.767], [8.344, 1.584, 5.453], [6.611, 7.559, 8.085], [1.002, 4.284, 5.372], [5.262, 9.753, 6.444], [1.362, 9.98, 6.251], [8.335, 0.04, 5.976], [10.143, 5.045, 5.866], [7.582, 1.101, 13.48], [5.351, 8.254, 5.82], [7.441, 5.222, 10.797], [0.401, 2.562, 12.449], [2.798, 0.661, 8.079], [7.119, 6.78, 14.106], [7.254, 0.268, 10.727], [2.4, 0.878, 12.744], [9.176, 7.733, 5.664], [5.084, 4.227, 6.606], [10.095, 8.07, 6.961], [2.203, 3.553, 6.198], [0.196, 9.522, 7.317], [6.27, 3.27, 6.038], [4.989, 9.603, 8.031], [5.652, 3.159, 12.142], [9.394, 0.018, 7.231], [8.285, 1.393, 10.14], [4.882, 4.538, 9.669], [2.123, 1.965, 5.893], [3.078, 10.13, 13.521], [7.65, 10.416, 12.289], [6.189, 5.494, 9.805], [6.756, 10.362, 6.315], [8.835, 9.25, 5.047], [1.979, 8.924, 13.673], [5.604, 0.448, 10.767], [10.26, 2.956, 8.688], [2.582, 0.539, 6.48], [6.294, 7.138, 6.537], [3.103, 9.864, 10.33], [7.734, 7.048, 5.857], [2.788, 6.161, 14.986], [8.284, 3.966, 10.21], [6.788, 5.202, 13.866], [8.331, 6.407, 11.273], [1.632, 7.02, 11.326], [1.264, 1.136, 10.317], [10.331, 5.324, 7.469], [5.189, 3.231, 10.599], [0.98, 4.944, 9.973], [8.717, 2.707, 9.27], [6.468, 4.734, 12.221], [3.7, 4.014, 5.79], [6.056, 8.764, 9.006], [9.073, 1.37, 14.057], [1.835, 7.287, 22.446], [5.332, 0.604, 23.974], [0.084, 0.917, 22.148], [5.331, 3.411, 23.912], [3.35, 6.226, 18.274], [8.836, 2.037, 22.441], [7.011, 3.301, 19.822], [3.725, 3.91, 16.358], [1.832, 0.604, 23.969], [1.794, 6.894, 16.78], [5.785, 4.912, 19.74], [5.336, 8.664, 23.92], [5.336, 7.288, 22.451], [3.329, 3.346, 18.71], [1.8, 7.518, 20.279], [3.586, 9.953, 23.546], [10.13, 10.147, 19.077], [0.086, 9.955, 23.544], [8.856, 7.313, 20.274], [3.584, 0.918, 22.154], [8.835, 5.852, 23.971], [5.33, 5.85, 23.974], [7.089, 8.696, 21.969], [4.706, 4.779, 18.016], [0.084, 6.17, 22.152], [1.895, 3.26, 17.165], [5.424, 7.538, 20.112], [1.833, 5.851, 23.967], [3.584, 6.171, 22.151], [1.831, 3.411, 23.907], [7.084, 6.172, 22.159], [4.589, 0.821, 17.445], [3.578, 3.441, 21.957], [0.082, 4.7, 23.536], [10.092, 7.825, 13.057], [0.084, 8.691, 21.966], [0.977, 5.122, 17.239], [9.509, 4.578, 17.504], [3.58, 4.701, 23.538], [5.333, 2.037, 22.445], [8.718, 2.132, 20.259], [0.645, 10.104, 16.067], [7.086, 9.954, 23.55], [1.853, 1.695, 20.391], [1.833, 2.036, 22.438], [9.255, 9.385, 17.184], [1.838, 8.662, 23.915], [8.833, 3.412, 23.91], [0.079, 3.442, 21.953], [2.746, 10.326, 16.832], [10.131, 3.294, 14.194], [0.0, 8.297, 19.858], [1.899, 1.34, 17.805], [7.082, 3.445, 21.959], [7.085, 0.922, 22.16], [8.836, 8.663, 23.923], [9.531, 3.232, 16.114], [8.869, 6.094, 16.428], [7.083, 4.702, 23.543], [7.098, 6.664, 19.255], [3.645, 1.481, 19.453], [5.427, 2.0, 20.241], [8.839, 0.605, 23.971], [0.038, 1.572, 19.631], [6.394, 3.092, 17.797], [7.935, 0.4, 17.299], [7.81, 8.187, 17.959], [0.193, 3.134, 18.496], [3.593, 8.694, 21.964], [0.265, 7.86, 17.915], [8.836, 7.29, 22.451], [4.323, 9.553, 12.636], [8.249, 4.851, 19.077], [5.445, 4.837, 14.614], [6.566, 0.982, 14.742], [6.372, 1.394, 16.712], [10.437, 9.564, 14.197], [8.798, 8.827, 15.265], [1.618, 3.198, 15.06], [0.144, 5.294, 13.842], [1.542, 6.809, 13.455], [3.416, 4.216, 14.368], [3.068, 8.417, 17.229], [3.586, 8.032, 19.471], [3.49, 0.055, 15.013], [9.887, 7.98, 10.806], [9.168, 6.566, 14.564], [6.309, 7.919, 16.09], [4.411, 2.989, 13.099], [0.062, 10.378, 12.314], [0.572, 7.464, 15.264], [6.091, 6.218, 17.496], [3.289, 9.979, 19.199]]}, "structure_after_r2SCAN": {"cell_angstrom": [10.5, 10.5, 29.0], "elements": "O O O O O Si O Si O O O O Si O Si O Si O Si O O O O Si O Si Si Si O Si O O O Si O Si Si O Si Si O O Si O O Si O Si O O O O O O O Si Si O O O O Si O O O O O O Si O O Si O Hf O O O O Hf Hf O O Hf O O Hf O O Hf O Hf O O O O O Hf O Hf O O O O O O O Hf O O O Hf Hf Hf O O Hf O Hf Hf O O O Hf Hf Hf O O O O O O Hf Hf Hf O O Hf O O O O O O Hf O O O O Zr Zr O O O Zr Zr O Zr O Pb Zr Pb O O O O O", "tags": "0001011101010110011000000001011011100000001011011100110001011111101111011222212112112211212122221211222212212112211212122211112221121112111112121111111111111111111111", "positions_angstrom": [[1.98, 3.914, 7.786], [7.871, 2.614, 7.904], [5.545, 5.747, 6.408], [5.226, 8.396, 10.346], [4.013, 0.08, 5.828], [0.957, 1.158, 11.89], [3.547, 5.423, 10.031], [2.17, 5.567, 10.867], [9.98, 6.447, 5.026], [8.166, 4.528, 14.004], [4.756, 4.007, 8.175], [6.879, 2.247, 12.4], [0.583, 4.335, 8.515], [7.391, 9.546, 9.561], [4.547, 9.73, 11.008], [0.914, 9.46, 8.765], [7.845, 2.907, 6.289], [2.465, 5.036, 12.394], [2.027, 0.055, 9.369], [8.814, 4.104, 5.767], [8.344, 1.584, 5.453], [6.611, 7.559, 8.085], [1.002, 4.284, 5.372], [5.262, 9.753, 6.444], [1.362, 9.98, 6.251], [8.335, 0.04, 5.976], [10.143, 5.045, 5.866], [7.518, 1.069, 13.378], [5.351, 8.254, 5.82], [7.411, 5.205, 10.793], [0.359, 2.566, 12.352], [2.798, 0.661, 8.079], [7.022, 6.767, 14.037], [7.25, 0.27, 10.663], [2.356, 0.874, 12.709], [9.176, 7.733, 5.664], [5.084, 4.227, 6.606], [10.095, 8.07, 6.961], [2.203, 3.553, 6.198], [0.196, 9.522, 7.317], [6.27, 3.27, 6.038], [4.989, 9.603, 8.031], [5.584, 3.134, 12.091], [9.394, 0.018, 7.231], [8.305, 1.383, 10.11], [4.857, 4.57, 9.65], [2.123, 1.965, 5.893], [3.056, 10.122, 13.462], [7.614, 10.37, 12.21], [6.18, 5.498, 9.784], [6.756, 10.362, 6.315], [8.835, 9.25, 5.047], [1.986, 8.89, 13.547], [5.598, 0.459, 10.659], [10.26, 2.956, 8.688], [2.582, 0.539, 6.48], [6.294, 7.138, 6.537], [3.102, 9.835, 10.309], [7.734, 7.048, 5.857], [2.711, 6.102, 14.869], [8.266, 3.962, 10.195], [6.702, 5.187, 13.812], [8.298, 6.386, 11.291], [1.629, 7.055, 11.229], [1.283, 1.154, 10.274], [10.331, 5.324, 7.469], [5.093, 3.25, 10.565], [0.952, 4.958, 9.953], [8.722, 2.708, 9.265], [6.407, 4.703, 12.167], [3.7, 4.014, 5.79], [6.054, 8.764, 8.999], [8.989, 1.406, 13.931], [1.776, 7.096, 22.224], [5.273, 0.413, 23.752], [0.025, 0.727, 21.925], [5.272, 3.22, 23.69], [3.283, 6.124, 18.112], [8.776, 1.846, 22.219], [6.958, 3.154, 19.63], [3.661, 3.798, 16.214], [1.773, 0.414, 23.747], [1.72, 6.827, 16.64], [5.724, 4.784, 19.567], [5.277, 8.474, 23.698], [5.276, 7.097, 22.228], [3.268, 3.239, 18.561], [1.719, 7.375, 20.064], [3.526, 9.762, 23.323], [10.033, 10.043, 18.906], [0.027, 9.764, 23.321], [8.813, 7.161, 20.048], [3.525, 0.728, 21.932], [8.776, 5.661, 23.749], [5.271, 5.66, 23.752], [7.029, 8.505, 21.747], [4.646, 4.677, 17.862], [0.025, 5.98, 21.93], [1.83, 3.181, 17.054], [5.35, 7.405, 19.909], [1.774, 5.66, 23.745], [3.525, 5.98, 21.929], [1.772, 3.221, 23.684], [7.025, 5.981, 21.936], [4.459, 0.769, 17.35], [3.519, 3.25, 21.734], [0.023, 4.51, 23.314], [10.065, 7.803, 12.925], [0.025, 8.501, 21.744], [0.942, 5.047, 17.071], [9.47, 4.526, 17.364], [3.521, 4.51, 23.316], [5.274, 1.846, 22.223], [8.646, 1.992, 20.031], [0.601, 10.044, 15.942], [7.027, 9.763, 23.328], [1.779, 1.571, 20.189], [1.774, 1.845, 22.216], [9.125, 9.302, 17.061], [1.778, 8.472, 23.693], [8.774, 3.222, 23.688], [0.02, 3.251, 21.731], [2.645, 10.23, 16.755], [10.068, 3.288, 14.093], [-0.065, 8.192, 19.671], [1.746, 1.263, 17.666], [7.023, 3.254, 21.737], [7.025, 0.731, 21.938], [8.777, 8.473, 23.701], [9.44, 3.176, 15.995], [8.892, 6.075, 16.291], [7.023, 4.511, 23.32], [7.032, 6.536, 19.095], [3.584, 1.378, 19.303], [5.39, 1.844, 20.035], [8.78, 0.414, 23.749], [-0.013, 1.485, 19.414], [6.306, 3.004, 17.598], [7.805, 0.315, 17.155], [7.7, 8.099, 17.787], [0.141, 3.116, 18.374], [3.534, 8.504, 21.742], [0.195, 7.79, 17.723], [8.776, 7.1, 22.229], [4.351, 9.616, 12.6], [8.166, 4.733, 18.893], [5.343, 4.823, 14.517], [6.474, 0.905, 14.598], [6.238, 1.297, 16.569], [10.418, 9.521, 14.107], [8.755, 8.796, 15.107], [1.528, 3.156, 14.942], [0.067, 5.278, 13.712], [1.492, 6.79, 13.346], [3.319, 4.158, 14.27], [3.046, 8.307, 17.046], [3.508, 7.913, 19.304], [3.455, 0.021, 14.961], [9.82, 7.982, 10.735], [9.095, 6.568, 14.431], [6.127, 7.872, 15.981], [4.355, 2.912, 13.047], [0.03, 10.373, 12.228], [0.527, 7.457, 15.103], [6.026, 6.115, 17.318], [3.131, 9.869, 19.002]]}, "run_times": ["melt and quench of 2 cells with the learned potential PET-MAD, 64 runs (166 atoms): 2,293 to 5,320 s each on 4 vCPUs (AMD EPYC, Intel Xeon).", "r²SCAN relaxation, 128 runs (166 atoms): 128 to 1,080 s each on 16 vCPUs (AMD EPYC, Intel Xeon).", "HSE06 single point, 4 runs (166 atoms): 468 to 737 s each on 16 vCPUs (AMD EPYC, Intel Xeon)."]}